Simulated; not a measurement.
{"formula": "HfTiMnRu", "space_group": "F-43m", "property": "magnetocrystalline anisotropy and orbital moments", "method": {"name": "r²SCAN with spin–orbit coupling, by second variation with a local stand-in for r²SCAN's exchange–correlation kernel in the spins' response", "program": "dft", "known_error": "We haven't tested its orbital moments against measurements."}, "notes": ["Orbital moments are means over a site's atoms, within atomic spheres, in second variation, and positive where parallel to the atom's spin.", "The finest k-mesh has 729 points, with 47 empty bands and a smearing of 0.1 eV.", "The remaining notes are on the crystal's structure and ground state.", "r²SCAN can give a metal moments that are too large, or that the real one lacks, and can choose the wrong order."], "structure": {"cell": {"a": 6.25}, "sites": [["Hf", "4a", 0, 0, 0], ["Ti", "4b", 0.5, 0.5, 0.5], ["Mn", "4c", 0.25, 0.25, 0.25], ["Ru", "4d", 0.75, 0.75, 0.75]], "relaxed_in": "r²SCAN", "starting_structure": "a calculated one from the Alexandria database"}, "values": {"anisotropy_constant_MJ_per_m3": null, "spin_magnetisation_T": 0.13, "orbital_moments_μB": {"spins along a": {"Hf": -0.018, "Ti": -0.02, "Mn": 0.011, "Ru": 0.014}}}, "ground_state": {"method": "r²SCAN", "program": "dft", "energy_above_hull_meV_per_atom": 110, "magnetic_order": "ferrimagnetic"}, "notes_on_the_results": {"notes": ["Spin–orbit coupling is added to the collinear state by second variation. In r²SCAN the spin moments within atomic spheres are Hf −0.18, Ti −0.62, Mn 1.69, Ru 0.19 μB.", "The crystal and its order are cubic, so to second order in the coupling no direction is favoured. The fourth-order constant that is left isn't calculated. In a metal it is usually some hundredths of a MJ/m³, but can be much more where an atom has a large orbital moment."]}, "run_times": {"this_property": ["r²SCAN single point with force-theorem magnetic anisotropy (4 atoms, 9×9×9 k-mesh, spin-polarised): 53 s on 4 vCPUs (Intel Xeon)."]}}